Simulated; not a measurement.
{"formula": "CaSnWO6", "space_group": "P-31c", "property": "lattice thermal conductivity", "of": {"temperature_K": 300}, "method": {"name": "the phonons' Boltzmann equation with three-phonon, four-phonon and isotope scattering, and wave-like tunnelling between branches, on forces from r²SCAN", "program": "The DFT code, phono3py 4.13 and FourPhonon 1.3, with our own scripts for the force constants", "known_error": "In our test of r²SCAN near 300 K on 44 crystals that are bonded in three dimensions, it lay typically 13% above single crystals' measured values and 50% above polycrystals', and one in ten was off by a factor of 2."}, "notes": ["The crystal is taken as perfectly ordered, and any mixing of its elements on one kind of site, as in a solid solution, would usually lower the conductivity, and greatly if their masses differ widely.", "The conductivity is a mean over directions, for the perfect lattice as it is at 0 K, whether or not that survives to this temperature.", "The force constants were fitted to the forces in 78 randomly displaced supercells, with Born charges found by perturbation theory with r²SCAN.", "The strongest bonds set the cubic forces' share, which says little of a loosely held atom.", "The carriers' medians are weighted by the heat that each mode carries, and that of the free path needn't be the product of the other two. These medians follow whichever modes still carry the heat, so more scattering can raise them.", "Branches are counted from the lowest at each wavevector.", "The phonons' mesh has 405 wavevectors, and a listed mode's share of the heat is that of all its equivalent wavevectors together. The modes nearest Γ also stand for the longer waves that the mesh misses, so their shares, and those of the lowest frequencies, depend on the mesh.", "Tunnelling between branches is in the conductivity, and is left out of the shares of the heat and of the medians.", "Wavevectors q are in the reciprocal axes of the conventional cell.", "The values leave out spin–orbit coupling.", "The remaining notes are on the crystal's structure and ground state.", "In a wide-gap oxide of Ti, V, Nb, Ta, Mo or W, the gap in r²SCAN is typically 0 to 15% below the measured edge of absorption, by our tests."], "structure": {"cell": {"a": 5.296, "c": 9.887}, "sites": [["Ca", "2b", 0, 0, 0], ["Sn", "2c", "1/3", "2/3", 0.25], ["W", "2d", "2/3", "1/3", 0.25], ["O", "12i", 0.0189, 0.3803, 0.6408]], "relaxed_in": "r²SCAN", "starting_structure": "a calculated one from the Alexandria database"}, "values": {"conductivity_W_per_m_K": 5.0, "conductivity_by_axis_W_per_m_K": {"a": 6.0, "b": 6.0, "c": 3.0}, "isotopically_pure_conductivity_W_per_m_K": 5.0, "conductivity_in_100_nm_grains_W_per_m_K": 3.5, "conductivity_by_axis_within_one_100_nm_grain_W_per_m_K": {"a": 4.2, "b": 4.2, "c": 2.2}, "frequency_below_which_heat_is_carried_in_100_nm_grains_cm-1": {"50%": 67, "90%": 212}, "percent_of_heat_by_the_lowest_three_branches_in_100_nm_grains": 50, "lattice_thermal_diffusivity_mm2_per_s": 2.1, "isochoric_heat_capacity_MJ_per_m3_K": 2.34, "heat_carriers": {"median_free_path_nm": 26, "median_speed_km_per_s": 2.6, "median_lifetime_ps": 12, "percent_of_heat_capacity_that_carries_half_the_heat": 1.3}, "frequency_below_which_heat_is_carried_cm-1": {"50%": 55, "90%": 175}, "percent_of_heat_by_frequency_cm-1": {"0 to 50": 29, "50 to 100": 47, "100 to 150": 12, "150 to 200": 4, "200 to 250": 2, "250 to 300": 2, "over 300": 4}, "percent_of_heat_by_branch": {"1": 19, "2": 19, "3": 24, "4": 3, "5": 3, "6": 1, "7 to 54": 32}, "modes_that_carry_the_most_heat": [{"branch": 3, "at": "q = (1/9, 0, 0)", "equivalent_wavevectors": 6, "frequency_cm-1": 51, "speed_km_per_s": 6.1, "lifetime_ps": 30, "percent_of_heat": 11.6}, {"branch": 3, "at": "q = (1/9, 0, 1/5)", "equivalent_wavevectors": 12, "frequency_cm-1": 56, "speed_km_per_s": 5.4, "lifetime_ps": 13, "percent_of_heat": 6.2}, {"branch": 1, "at": "q = (1/9, 0, 1/5)", "equivalent_wavevectors": 12, "frequency_cm-1": 27, "speed_km_per_s": 2.6, "lifetime_ps": 36, "percent_of_heat": 4.2}, {"branch": 2, "at": "q = (1/9, 0, 1/5)", "equivalent_wavevectors": 12, "frequency_cm-1": 30, "speed_km_per_s": 3.0, "lifetime_ps": 25, "percent_of_heat": 3.9}, {"branch": 3, "at": "q = (0, 0, 1/5)", "equivalent_wavevectors": 2, "frequency_cm-1": 28, "speed_km_per_s": 4.0, "lifetime_ps": 49, "percent_of_heat": 2.4}, {"branch": 1, "at": "q = (1/9, 0, 0)", "equivalent_wavevectors": 6, "frequency_cm-1": 19, "speed_km_per_s": 2.2, "lifetime_ps": 44, "percent_of_heat": 2.3}, {"branch": 2, "at": "q = (1/9, 0, 0)", "equivalent_wavevectors": 6, "frequency_cm-1": 26, "speed_km_per_s": 3.2, "lifetime_ps": 21, "percent_of_heat": 2.2}, {"branch": 2, "at": "q = (2/9, −1/9, 1/5)", "equivalent_wavevectors": 6, "frequency_cm-1": 41, "speed_km_per_s": 2.5, "lifetime_ps": 49, "percent_of_heat": 2.1}], "heat_capacity_weighted_anharmonic_linewidth_percent_of_frequency": 2.1, "cubic_forces_at_classical_thermal_displacements_percent_of_harmonic": 15, "four_phonon_percent_of_heat_carrying_phonons_scattering": 5, "tunnelling_percent_of_conductivity": 7}, "ground_state": {"method": "r²SCAN", "program": "dft", "energy_above_hull_meV_per_atom": 135, "magnetic_order": "none"}, "notes_on_the_results": {"notes": ["The conductivity would be 5% higher without four-phonon scattering, and unchanged in the relaxation-time approximation.", "Our own correction for the longest sound waves, which phono3py's mesh samples poorly, gives 13% of the conductivity.", "The grains' walls are taken to scatter every phonon. The conductivity in grains includes 0.34 W/(m K) of tunnelling, which was calculated again with the walls' scattering added to the modes' widths. The values by axis within one grain include tunnelling.", "Tunnelling isn't calculated again for the mean values without four-phonon scattering and with one isotope of each element, but is held at 0.34 W/(m K).", "By the fitted force constants, the lowest optical mode at Γ is 64 cm⁻¹, moving the atoms mostly perpendicular to c, with 47% of its kinetic energy on W, 31% on Sn and 22% on O; and the lowest mode of the waves that double the cell, at A, is 41 cm⁻¹, moving the atoms mostly perpendicular to c, with 44% of its kinetic energy on W, 28% on Sn and 22% on O. A mode can be low because its atoms are heavy, so these shares needn't show which atom is held most loosely.", "A separate calculation of its harmonic spectrum, by frozen waves, found no imaginary mode at its own wavevectors."]}, "run_times": {"this_property": ["Drawing of randomly displaced supercells: 1 s on 4 vCPUs (AMD EPYC).", "r²SCAN single point, 76 runs: from 6 s (54 atoms, 2×2×2 k-mesh) to 35 s (90 atoms, 6 k-points) on 16 vCPUs, summing to 21 min.", "r²SCAN single point, 6 runs (54 atoms, 6 k-points): 34 to 43 s each on 4 vCPUs (Intel Xeon), summing to 3.8 min.", "r²SCAN DFPT permittivity and Born charges with their ground state (18 atoms, 48 k-points, further k-points of its own for the field's response): 19 s on 16 vCPUs (Intel Xeon).", "phono3py and FourPhonon, phonon Boltzmann transport with three-phonon scattering and randomly sampled four-phonon processes, after a fit of force constants to given forces (18 atoms, 405 three-phonon q-points): 3.7 min on 16 vCPUs (AMD EPYC).", "Together these used 6.9 vCPU-hours."]}}